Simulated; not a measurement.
{"formula": "La2Fe3", "space_group": "P-3m1", "property": "altermagnetism and spin splitting", "method": {"name": "r²SCAN+rVV10", "program": "dft", "known_error": "Its classing of a given order agreed with a second analysis for all 137 antiferromagnets in our tests, so it is as sure as the calculated order and structure."}, "notes": ["These values belong to the calculated collinear order, which may well not be the real one, and another order would have others.", "The remaining notes are on the crystal's structure and ground state.", "r²SCAN puts the magnetic metals Cr, Fe and Co too low in energy beside many of their compounds, so one that has been made can seem unstable, most of all where that element is among its competing phases.", "r²SCAN+rVV10 can give a metal moments that are too large, or that the real one lacks, and can choose the wrong order."], "caution": "The crystal's structure or ground state is in some doubt; see the notes after the results.", "structure": {"cell": {"a": 4.118, "c": 7.768}, "sites": [["La", "2d", "1/3", "2/3", 0.3106], ["Fe", "1a", 0, 0, 0], ["Fe", "2d", "1/3", "2/3", 0.9362]], "relaxed_in": "r²SCAN+rVV10", "starting_structure": "a calculated one from the Alexandria database"}, "values": {"is_altermagnet": false, "largest_spin_moment_within_a_sphere_μB": 2.63}, "ground_state": {"method": "r²SCAN+rVV10", "program": "dft", "energy_above_hull_meV_per_atom": 162, "magnetic_order": "antiferromagnetic"}, "notes_on_the_results": {"notes": ["In the calculated order, spins are parallel out to 7.13 Å, and opposed in all of the Fe2–Fe2 pairs at 7.18 Å and in all of the Fe1–Fe2 pairs at 7.65 Å. An element's sites are numbered as they come in the structure. The real crystal's pattern can be another.", "It isn't an altermagnet, since a translation takes one spin's atoms to the other's, which makes the two spins' bands the same at every k-point. None of the orders that were searched is one.", "The remaining notes are on the crystal's structure and ground state.", "The crystal's strongest bonds, judged by their lengths, formed layers before its relaxation, and now form a three-dimensional network."]}}